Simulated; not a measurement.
{"formula": "Mo2Se3S", "space_group": "P3m1", "property": "surface energy and band edges", "of": {"face": "(0 0 0 1)", "terminations": ["Se, with Mo at 1.68 Å and S at 3.19 Å beneath it as cut", "Se, with Mo at 1.67 Å, Se at 3.34 Å and S at 6.49 Å beneath it as cut"]}, "method": {"name": "r²SCAN+rVV10 on a slab", "program": "dft"}, "notes": ["The cut breaks no bond between nearest neighbours.", "The slab's two sides differ, so its energy and stress are their means, and any pair of numbers is in the order of the terminations.", "The slab is bare and stoichiometric. A learned potential (PET-OMat) chose its cut."], "caution": "Some of these results are doubtful; see the notes after them.", "structure": {"cell": {"a": 3.271, "c": 12.923}, "sites": [["Mo", "1a", 0, 0, 0], ["Mo", "1b", "1/3", "2/3", 0.4902], ["Se", "1a", 0, 0, 0.361], ["Se", "1a", 0, 0, 0.6193], ["Se", "1b", "1/3", "2/3", 0.8699], ["S", "1b", "1/3", "2/3", 0.117]], "relaxed_in": "r²SCAN+rVV10", "starting_structure": "a calculated one from the Open Quantum Materials Database", "slab": {"atoms": 12, "thickness_A": 25.8, "surface_cell": {"a": 3.27, "b": 3.27, "gamma": 120.0}}}, "values": {"mean_surface_energy_J_per_m2": null, "ionisation_energy_eV": null, "electron_affinity_eV": null}, "ground_state": {"method": "r²SCAN+rVV10", "program": "dft", "energy_above_hull_meV_per_atom": 7, "magnetic_order": "none"}, "notes_on_the_results": {"notes": ["As cut, the slab has an electric field inside, from a polar cut or from charge that passes between its sides, and it wasn't relaxed. Another termination of this face needn't have one. Such a field tilts a slab's levels, and makes its energy depend on its thickness. So its figures are unreliable, and none is given as a value.", "The remaining notes are on the crystal's structure and ground state.", "At its size, the gap in r²SCAN+rVV10 is typically 20 to 40% too narrow, by our tests, and can be under half the real one."], "on_the_method": {"known_error": "None applies, since it gives no value."}}, "run_times": {"this_property": ["The learned potential PET-OMat, first guess at the structure, which DFT may not use (6 atoms): 8 s on 4 vCPUs (Intel Xeon).", "The learned potential PET-OMat, screening and relaxations of candidate slabs (at most 128 atoms, 13 faces): 2.8 min on 16 vCPUs (Intel Xeon).", "r²SCAN+rVV10 single point, 3 runs: from 7 s (6 atoms, 243 k-points) to 20 s (12 atoms, 81 k-points, cell with vacuum) on 4 vCPUs (AMD EPYC), summing to 39 s.", "r²SCAN+rVV10 single point with band energies, 2 runs (6 atoms, bands at 1 k-point): 8 s (144 k-points) and 9 s (225 k-points) on 4 vCPUs (AMD EPYC).", "HSE06 single point with band energies (6 atoms, 144 k-points, bands at 2 k-points): 25 s on 16 vCPUs (AMD EPYC).", "HSE06 single point (6 atoms, 144 k-points): 29 s on 16 vCPUs (AMD EPYC).", "Together these used 63 vCPU-minutes.", "These runs were for 2 cuts of its faces together."]}}